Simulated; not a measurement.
{"material": "amorphous La₇₈Ti₂₂ oxide", "family": "amorphous high-κ oxides", "design": {"base": "La", "second": "Ti", "second_percent": 22, "third": null, "third_percent": 0, "fourth": null, "fourth_percent": 0, "nitrogen": 0}, "nominal_atomic_percent": {"La": 29.89, "O": 61.69, "Ti": 8.43}, "method": "One cell of this glass, which learned potentials quenched from the melt and DFT then relaxed. One cell's values scatter about the glass's. Springs kept the hot anions from pairing. So fast a quench leaves more disorder than a real glass has, and the composition may really crystallise or unmix. VASP then calculated the cells in r²SCAN+rVV10 at one k-point, without spin. A cell counts as relaxed if no force is over 0.15 eV/Å. A learned potential proposes how the ions follow a strain or a field, and directions in which it slides are pinned. That can leave one cell's modulus a fifth too high. The moduli are Voigt's averages, an upper bound. Neighbours are counted within 1.32 times the cation's usual distance to its three nearest anions, and their means are over the cations. The mean bond length averages each kind of bond's median. The formation energy is from the elements' crystals and molecules, whose runs had their own cutoff and k-meshes, with no correction. The electrons' responses are plain r²SCAN's. The spectrum is of independent electrons on a finer mesh, with the empty bands raised by HSE06's shift. Tauc's line is fitted where α is 30,000 to 200,000 per cm, and no gap is given where it ends well below the cells' lowest transitions. The index is at 633 nm, from ε∞ in a finite field, with that spectrum's dispersion.", "check_against_measurements": {"summary": "Against measurements on dense films and bulk glasses of oxides and oxynitrides, this method's mean error, and its root-mean-square error in a change, were: density 1% low and 5% (45 cases); Young's modulus 18% low and 21% (29 cases); index 1% high and 3% (34 cases); dielectric constant κ 3% low and 37% (76 cases); Tauc gap 13% low and 23% (31 cases, and 1 with no value). Over amorphous materials of all sorts, they were 1% high and 2% for 50 bond lengths, and 1% high and 13% for 53 coordination numbers. No formation energy or thermal conductivity was compared.", "properties": {"density": {"bar": "met", "least_change_taken_as_resolved": "12%"}, "Young's modulus": {"bar": "missed, with an error in a change of 21% (23% among films), against a bar of 11% and 64% for predicting no change", "least_change_taken_as_resolved": "26%"}, "refractive index": {"bar": "missed, with an error in a change of 4.1% among films, against a bar of 3.5% and 19% for predicting no change", "least_change_taken_as_resolved": "7%"}, "dielectric constant κ": {"bar": "missed, with an error in a change of 37% (45% among films), against a bar of 15% and 90% for predicting no change", "least_change_taken_as_resolved": "57%"}, "Tauc gap": {"bar": "missed, with an error in a change of 23%, against a bar of 9% and 39% for predicting no change", "least_change_taken_as_resolved": "26%"}, "mean bond length": {"bar": "missed, with an error in a change of 2.7% among films, against a bar of 2% and 22% for predicting no change", "least_change_taken_as_resolved": "4%"}, "mean coordination number": {"bar": "missed, with an error in a change of 13% (15% among films), against a bar of 10% and 69% for predicting no change", "least_change_taken_as_resolved": "17%"}}}, "known_limit": "In the comparison with measurements, five of nine films with much La or Zr had a calculated κ of 1.6 to 1.8 times the measured one, though two of LaLuO₃ had a third too little. So a rise in κ that comes from adding either may not be real.", "atoms_in_the_cell": {"La": 30, "O": 63, "Ti": 9}, "density_g_per_cm3": 5.723, "youngs_modulus_gpa": 93.104, "mean_coordination": 6.205, "mean_bond_length_angstrom": 2.369, "formation_energy_ev_per_atom": -3.677, "static_dielectric_constant": 21.089, "refractive_index": 2.075, "tauc_gap_ev": 4.884, "bulk_modulus_gpa": 89.53, "shear_modulus_gpa": 35.089, "electronic_dielectric_constant": 4.158, "hse06_gap_between_levels_at_gamma_ev": 4.644, "failures": [], "structure_from_the_learned_potential": {"cubic_cell_side_angstrom": 11.772, "positions_angstrom": {"La": [[9.872, 11.516, 8.853], [0.25, 3.192, 5.73], [11.506, 10.675, 5.561], [3.249, 9.444, 4.589], [0.576, 7.041, 6.471], [3.962, 1.339, 10.539], [8.562, 1.987, 5.329], [7.013, 8.656, 10.497], [1.747, 5.342, 9.589], [6.161, 10.925, 7.431], [9.224, 5.644, 11.598], [9.992, 4.777, 8.162], [5.561, 7.036, 1.863], [5.788, 3.104, 2.145], [0.95, 11.006, 0.519], [3.12, 5.395, 4.439], [2.519, 1.695, 3.243], [8.184, 1.335, 11.763], [5.126, 10.906, 1.336], [9.845, 7.364, 3.827], [3.246, 8.933, 10.307], [5.794, 5.231, 10.202], [6.684, 5.126, 5.119], [8.234, 10.979, 3.239], [8.648, 7.992, 7.435], [4.701, 7.359, 7.434], [0.229, 4.876, 2.348], [11.327, 8.441, 9.856], [0.004, 2.73, 11.13], [4.187, 2.686, 6.781]], "O": [[5.027, 2.378, 4.353], [3.12, 7.392, 2.684], [6.377, 0.68, 2.71], [10.435, 3.676, 0.85], [7.984, 9.956, 8.725], [4.59, 4.835, 0.538], [9.144, 1.513, 2.154], [4.989, 9.469, 8.888], [1.676, 9.794, 2.563], [10.708, 11.184, 1.923], [3.895, 6.41, 9.562], [11.587, 8.546, 4.912], [3.26, 11.126, 11.711], [4.613, 5.077, 6.303], [9.869, 0.239, 4.468], [5.972, 0.805, 11.543], [6.656, 6.999, 8.923], [8.261, 9.211, 5.118], [3.985, 11.546, 3.54], [2.873, 1.133, 8.329], [5.41, 2.853, 9.08], [0.088, 7.205, 2.287], [9.9, 6.368, 6.249], [1.511, 10.576, 9.541], [0.547, 0.912, 4.194], [0.06, 0.424, 7.541], [8.026, 10.605, 0.531], [2.494, 3.027, 5.272], [5.233, 5.131, 3.316], [0.707, 5.297, 4.657], [9.959, 2.846, 6.829], [7.017, 6.49, 11.761], [1.995, 10.514, 6.464], [0.594, 1.52, 1.558], [10.679, 9.435, 7.772], [4.696, 0.504, 6.204], [1.38, 7.487, 8.831], [7.776, 3.504, 3.695], [9.284, 9.044, 2.41], [2.855, 7.414, 5.764], [7.996, 3.949, 9.536], [7.782, 3.569, 0.934], [7.068, 0.075, 5.236], [10.74, 10.409, 11.062], [10.097, 1.397, 10.427], [2.45, 3.978, 2.517], [1.411, 8.583, 0.107], [9.654, 6.882, 9.234], [5.109, 8.79, 0.142], [9.446, 8.139, 11.608], [2.532, 3.189, 10.713], [1.519, 5.081, 0.321], [7.225, 7.032, 3.653], [10.61, 2.999, 3.597], [9.501, 5.408, 2.401], [6.904, 3.202, 6.744], [7.714, 1.006, 8.427], [6.688, 7.192, 6.17], [5.79, 9.222, 3.184], [11.159, 4.699, 10.169], [5.259, 9.289, 5.86], [0.608, 4.773, 7.552], [3.746, 2.205, 1.118]], "Ti": [[1.706, 11.534, 7.994], [5.413, 0.612, 4.457], [1.594, 8.111, 1.901], [2.994, 3.98, 0.681], [6.663, 8.472, 4.726], [9.6, 9.715, 0.725], [9.108, 3.56, 2.355], [10.962, 1.049, 2.833], [7.132, 2.718, 8.477]]}}, "structure_relaxed_by_dft": {"cubic_cell_side_angstrom": 11.76, "positions_angstrom": {"La": [[9.947, 0.461, 8.146], [0.321, 3.118, 5.946], [11.632, 10.628, 5.272], [3.41, 9.664, 4.684], [0.647, 7.006, 6.508], [3.932, 1.337, 10.589], [8.547, 2.104, 5.332], [6.918, 8.575, 10.243], [1.541, 5.544, 9.733], [5.925, 11.007, 7.494], [9.085, 5.46, 11.649], [9.788, 4.948, 8.053], [5.439, 6.95, 1.794], [5.809, 3.135, 2.067], [1.043, 10.885, 0.967], [3.181, 5.375, 4.487], [2.678, 1.759, 3.346], [8.219, 1.099, 11.618], [5.246, 10.801, 1.271], [9.629, 7.205, 3.747], [3.201, 8.948, 10.355], [5.636, 5.201, 10.163], [6.823, 5.173, 5.157], [8.547, 11.045, 3.342], [8.865, 8.338, 6.999], [4.705, 7.333, 7.407], [0.199, 4.817, 2.468], [11.374, 8.956, 9.547], [11.728, 2.753, 11.027], [4.337, 2.626, 6.713]], "O": [[5.091, 2.327, 4.257], [3.047, 7.079, 2.596], [6.589, 0.48, 2.68], [10.515, 3.494, 0.942], [7.791, 9.857, 8.391], [4.494, 4.827, 0.549], [9.289, 1.394, 2.223], [4.941, 9.373, 8.887], [1.603, 9.579, 2.944], [10.995, 11.245, 2.849], [3.79, 6.419, 9.557], [10.932, 8.377, 5.34], [3.23, 11.104, 0.015], [4.678, 5.037, 6.347], [9.785, 0.197, 5.333], [5.955, 0.903, 11.569], [6.676, 6.816, 8.838], [8.163, 9.228, 4.828], [4.033, 11.563, 3.226], [3.463, 0.713, 8.301], [5.353, 2.915, 9.087], [0.014, 7.119, 2.449], [9.101, 5.88, 5.903], [1.48, 10.672, 9.47], [0.646, 1.172, 4.329], [0.561, 0.988, 7.512], [7.918, 10.453, 0.345], [2.579, 3.082, 5.398], [5.263, 5.075, 3.312], [0.722, 5.276, 4.797], [9.904, 2.723, 7.118], [6.931, 6.367, 11.74], [1.943, 10.432, 6.475], [0.681, 1.508, 1.581], [10.713, 10.105, 7.645], [4.419, 0.285, 5.808], [1.427, 7.705, 8.927], [7.735, 3.454, 3.586], [9.362, 9.012, 2.258], [2.884, 7.466, 5.738], [7.946, 4.028, 9.572], [7.844, 3.361, 0.867], [7.03, 0.22, 5.334], [10.84, 10.302, 11.619], [10.17, 1.277, 10.298], [2.422, 3.972, 2.569], [1.513, 8.566, 0.33], [10.44, 7.21, 8.223], [5.096, 8.718, 0.079], [9.326, 7.992, 11.122], [2.478, 3.224, 10.68], [1.373, 5.012, 0.375], [7.164, 7.046, 3.526], [10.547, 3.017, 3.752], [9.436, 5.297, 2.295], [6.898, 3.121, 6.79], [7.588, 1.038, 8.774], [6.641, 7.274, 6.064], [5.441, 9.075, 3.208], [10.872, 4.775, 10.197], [5.315, 9.356, 5.92], [0.515, 4.839, 7.666], [3.708, 2.251, 1.138]], "Ti": [[1.885, 11.569, 7.932], [5.507, 0.564, 4.316], [1.564, 7.959, 2.067], [2.915, 3.955, 0.704], [6.549, 8.458, 4.621], [9.415, 9.397, 0.514], [9.091, 3.405, 2.312], [11.172, 1.292, 2.898], [7.094, 2.755, 8.575]]}}, "run_times": ["melt and quench on the learned potential PET-MAD-S 1.6 (with VASP's single points, to correct its pressure), 6 runs (99 to 102 atoms): 6,264 to 10,330 s each on 4 vCPUs (AMD EPYC).", "r²SCAN+rVV10 relaxation in VASP, 6 runs (99 to 102 atoms): 1,203 to 5,625 s each on 16 vCPUs (AMD EPYC, Intel Xeon).", "r²SCAN response to a field in VASP, 4 runs (99 to 102 atoms): 4,053 to 7,219 s each on 16 vCPUs (AMD EPYC).", "r²SCAN+rVV10 force constants in VASP, 4 runs (99 to 102 atoms): 1,349 to 3,696 s each on 16 vCPUs (AMD EPYC, Intel Xeon).", "r²SCAN+rVV10 elastic constants in VASP, 6 runs (99 to 102 atoms): 2,446 to 6,605 s each on 16 vCPUs (AMD EPYC, Intel Xeon).", "HSE06 levels in VASP, 4 runs (99 to 102 atoms): 464 to 737 s each on 16 vCPUs (AMD EPYC, Intel Xeon).", "r²SCAN optical spectrum in VASP, 4 runs (99 to 102 atoms): 1,799 to 2,475 s each on 16 vCPUs (AMD EPYC)."]}